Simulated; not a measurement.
{"series": "Ge in place of the Ga on the dangling bonds in a stack of SiO₂ on the polar faces of GaN", "what_changes": "the site", "about": "These values are gathered from the members' own records, and the series may have further members that aren't given here. A pair of members is compared in the methods that have both. The methods disagree on it if two put it in opposite orders, each by more than any stated margin, and it's otherwise too close to tell if one is within that margin. Signs are counted likewise. A percentage is null where the mean size is within the margin. Agreement between methods doesn't show that they're right.", "quantities": [{"quantity": "the energy that passivation takes up, in eV, with atoms exchanged with their elements and the Fermi level at mid-gap in GaN", "methods_and_checks": ["Plane-wave PAW DFT, with waves that fade out about a cutoff of 510 eV and end at 561, the one k-point (¼, ¼, ¼) and 0.01 eV of Gaussian smearing. The meta-GGA r²SCAN and the screened hybrid HSE06 each relaxed all the atoms, at a fixed lattice. The learned potential PET-MAD proposed the forms. Each defect is in its lowest held charge, and a group such as OH is whole unless a note says otherwise. A layer's band edges are calculated apart, in the same functional on a k-mesh, and lined up by the potential at its inner atoms. They are the bulk material's, and lack a thin layer's confinement, though a monolayer's are those of the lone sheet. A crystal's have r²SCAN's shift from spin–orbit coupling, which nothing else has, and a glass's lie in the tails of its bands. Against 10 measured activation energies of H₂'s reaction with dangling bonds and of the H's loss, with zero-point terms, HSE06 was 0.35 eV off on average (16% of their size). That missed our marks, but beat predicting no change between like cases. The others' mean misses were: HISS 0.36 eV (17%), r²SCAN 0.39 eV (18%). At the Si and Ge of a channel, its barriers counted from H₂ in the gas were on average 0.33 eV too low (21%), and its energies to free an H atom 0.48 eV too high (18%). Some of the measured barriers count from H₂ dissolved in the oxide, which could move that first error by 0.1 eV (6%) either way. Those are all in Si, SiGe, SiC or SiO₂, and no other material's, passivant's or step's energy was checked. r²SCAN's anharmonic X–H stretches were on average 2.6% from 12 measured ones, some of them on free surfaces. That failed our check, as it did no better between like cases than predicting no change. Against 10 measured levels of dangling bonds at Si and SiC under SiO₂, HSE06 was 0.58 eV off on average (28% of the gap). That failed our check, as it did no better between like cases than predicting no change. On Si its +1/0 levels were on average 0.31 eV too low (28%), and its 0/−1 levels 0.13 eV too high (12%). On SiC those of a C adatom over a second-layer C, which may not be the measured centre, were 2.01 eV too high (62%). On the hollow site, which was tried afterwards, its +1/0 level was 0.43 eV too low (13%), and its 0/−1 level 0.92 eV too high (28%). Against 46 measured levels of main-group defects in bulk crystals, placed in the middle of such stacks' channels, HSE06 gave a value for 43, and was 0.13 eV off on average (7% of the gap). That missed our marks, but beat predicting no change between like cases. Against 24 measured levels of transition metals placed likewise, HSE06 was 0.18 eV off on average (13% of the gap). That passed our check. Against 9 measured levels in insulators, which are less surely assigned, HSE06 gave a value for 7, and was 0.54 eV off on average (8% of the insulator's calculated gap), mostly too low. That missed our marks, but beat predicting no change between like cases. Against 36 measured valence offsets at insulators, HSE06 was 0.73 eV off on average (36% of their size), mostly too low. That missed our marks, but beat predicting no change between like cases. HSE06's isotropic hyperfine couplings were a median of 22% from 9 measured ones. That missed our marks, but beat predicting no change between like cases. For SiO₂ on the polar faces of GaN, the HSE06 barrier for holes from GaN into amorphous SiO₂, at its (0001) face, is 1.16 eV (53%) under the median of 4 laboratories' measurements, which span 1.4 eV. For SiO₂ on the polar faces of GaN, the HSE06 barrier for holes from GaN into amorphous SiO₂, at its (000-1) face, is 1.60 eV (60%) under the median of 2 laboratories' measurements, which span 1.1 eV. For SiO₂ on the polar faces of GaN, the HSE06 barrier for electrons from GaN into amorphous SiO₂, at its (0001) face, is 0.31 eV (11%) over one laboratory's measurement. For SiO₂ on the polar faces of GaN, the HSE06 barrier for electrons from GaN into amorphous SiO₂, at its (000-1) face, is 1.10 eV (52%) over one laboratory's measurement."], "members": [{"member": "a dangling bond on Ga, backed by three N, at H155, 0.7 Å into the GaN from interface 1, the Ga face, (0001), of GaN under SiO₂", "note": "At mid-gap HSE06 has the charge +1 when bare, and +1 with the passivant.", "HSE06": 1.18, "HISS": 1.3, "r²SCAN": 1.1}, {"member": "a dangling bond on Ga, backed by three N, at H156, 0.6 Å into the GaN from interface 1, the Ga face, (0001), of GaN under SiO₂", "note": "At mid-gap HSE06 has the charge +1 when bare, and +1 with the passivant. ", "HSE06": 1.24, "HISS": 1.38, "r²SCAN": 1.15}], "agreement": {"margin": 0.05, "all methods": {"on_each_member's_sign": {"agree": 2, "disagree": 0}, "on_each_pair's_order": {"agree": 0, "disagree": 0, "too_close_to_tell": 1}}, "HISS against HSE06": {"on_each_member's_sign": {"agree": 2, "disagree": 0}, "on_each_pair's_order": {"agree": 1, "disagree": 0}, "mean_difference": 0.13, "mean_absolute_difference_as_percent_of_the_mean_size": 10.7, "mean_absolute_difference_in_changes_between_members_as_percent_of_their_mean_size": 33.3}, "r²SCAN against HSE06": {"on_each_member's_sign": {"agree": 2, "disagree": 0}, "on_each_pair's_order": {"agree": 0, "disagree": 0, "too_close_to_tell": 1}, "mean_difference": -0.085, "mean_absolute_difference_as_percent_of_the_mean_size": 7.0, "mean_absolute_difference_in_changes_between_members_as_percent_of_their_mean_size": 16.7}}}, {"quantity": "the level +2/+1 with the passivant, in eV over the valence edge of GaN", "methods_and_checks": ["Plane-wave PAW DFT, with waves that fade out about a cutoff of 510 eV and end at 561, the one k-point (¼, ¼, ¼) and 0.01 eV of Gaussian smearing. The meta-GGA r²SCAN and the screened hybrid HSE06 each relaxed all the atoms, at a fixed lattice. The learned potential PET-MAD proposed the forms. Each defect is in its lowest held charge, and a group such as OH is whole unless a note says otherwise. A layer's band edges are calculated apart, in the same functional on a k-mesh, and lined up by the potential at its inner atoms. They are the bulk material's, and lack a thin layer's confinement, though a monolayer's are those of the lone sheet. A crystal's have r²SCAN's shift from spin–orbit coupling, which nothing else has, and a glass's lie in the tails of its bands. Against 10 measured activation energies of H₂'s reaction with dangling bonds and of the H's loss, with zero-point terms, HSE06 was 0.35 eV off on average (16% of their size). That missed our marks, but beat predicting no change between like cases. The others' mean misses were: HISS 0.36 eV (17%), r²SCAN 0.39 eV (18%). At the Si and Ge of a channel, its barriers counted from H₂ in the gas were on average 0.33 eV too low (21%), and its energies to free an H atom 0.48 eV too high (18%). Some of the measured barriers count from H₂ dissolved in the oxide, which could move that first error by 0.1 eV (6%) either way. Those are all in Si, SiGe, SiC or SiO₂, and no other material's, passivant's or step's energy was checked. r²SCAN's anharmonic X–H stretches were on average 2.6% from 12 measured ones, some of them on free surfaces. That failed our check, as it did no better between like cases than predicting no change. Against 10 measured levels of dangling bonds at Si and SiC under SiO₂, HSE06 was 0.58 eV off on average (28% of the gap). That failed our check, as it did no better between like cases than predicting no change. On Si its +1/0 levels were on average 0.31 eV too low (28%), and its 0/−1 levels 0.13 eV too high (12%). On SiC those of a C adatom over a second-layer C, which may not be the measured centre, were 2.01 eV too high (62%). On the hollow site, which was tried afterwards, its +1/0 level was 0.43 eV too low (13%), and its 0/−1 level 0.92 eV too high (28%). Against 46 measured levels of main-group defects in bulk crystals, placed in the middle of such stacks' channels, HSE06 gave a value for 43, and was 0.13 eV off on average (7% of the gap). That missed our marks, but beat predicting no change between like cases. Against 24 measured levels of transition metals placed likewise, HSE06 was 0.18 eV off on average (13% of the gap). That passed our check. Against 9 measured levels in insulators, which are less surely assigned, HSE06 gave a value for 7, and was 0.54 eV off on average (8% of the insulator's calculated gap), mostly too low. That missed our marks, but beat predicting no change between like cases. Against 36 measured valence offsets at insulators, HSE06 was 0.73 eV off on average (36% of their size), mostly too low. That missed our marks, but beat predicting no change between like cases. HSE06's isotropic hyperfine couplings were a median of 22% from 9 measured ones. That missed our marks, but beat predicting no change between like cases. For SiO₂ on the polar faces of GaN, the HSE06 barrier for holes from GaN into amorphous SiO₂, at its (0001) face, is 1.16 eV (53%) under the median of 4 laboratories' measurements, which span 1.4 eV. For SiO₂ on the polar faces of GaN, the HSE06 barrier for holes from GaN into amorphous SiO₂, at its (000-1) face, is 1.60 eV (60%) under the median of 2 laboratories' measurements, which span 1.1 eV. For SiO₂ on the polar faces of GaN, the HSE06 barrier for electrons from GaN into amorphous SiO₂, at its (0001) face, is 0.31 eV (11%) over one laboratory's measurement. For SiO₂ on the polar faces of GaN, the HSE06 barrier for electrons from GaN into amorphous SiO₂, at its (000-1) face, is 1.10 eV (52%) over one laboratory's measurement."], "members": [{"member": "a dangling bond on Ga, backed by three N, at H155, 0.7 Å into the GaN from interface 1, the Ga face, (0001), of GaN under SiO₂", "HSE06": 1.17, "HISS": 1.54, "TASK": 0.62, "r²SCAN": 0.52}, {"member": "a dangling bond on Ga, backed by three N, at H156, 0.6 Å into the GaN from interface 1, the Ga face, (0001), of GaN under SiO₂", "HSE06": 1.21, "HISS": 1.59, "TASK": 0.69, "r²SCAN": 0.57}], "agreement": {"margin": 0.05, "HISS against HSE06": {"on_each_member's_sign": {"agree": 2, "disagree": 0}, "on_each_pair's_order": {"agree": 0, "disagree": 0, "too_close_to_tell": 1}, "mean_difference": 0.375, "mean_absolute_difference_as_percent_of_the_mean_size": 31.5, "mean_absolute_difference_in_changes_between_members_as_percent_of_their_mean_size": null}, "TASK against HSE06": {"on_each_member's_sign": {"agree": 2, "disagree": 0}, "on_each_pair's_order": {"agree": 0, "disagree": 0, "too_close_to_tell": 1}, "mean_difference": -0.535, "mean_absolute_difference_as_percent_of_the_mean_size": 45.0, "mean_absolute_difference_in_changes_between_members_as_percent_of_their_mean_size": null}, "r²SCAN against HSE06": {"on_each_member's_sign": {"agree": 2, "disagree": 0}, "on_each_pair's_order": {"agree": 0, "disagree": 0, "too_close_to_tell": 1}, "mean_difference": -0.645, "mean_absolute_difference_as_percent_of_the_mean_size": 54.2, "mean_absolute_difference_in_changes_between_members_as_percent_of_their_mean_size": null}}}, {"quantity": "the level +1/0 with the passivant, in eV over the valence edge of GaN", "methods_and_checks": ["Plane-wave PAW DFT, with waves that fade out about a cutoff of 510 eV and end at 561, the one k-point (¼, ¼, ¼) and 0.01 eV of Gaussian smearing. The meta-GGA r²SCAN and the screened hybrid HSE06 each relaxed all the atoms, at a fixed lattice. The learned potential PET-MAD proposed the forms. Each defect is in its lowest held charge, and a group such as OH is whole unless a note says otherwise. A layer's band edges are calculated apart, in the same functional on a k-mesh, and lined up by the potential at its inner atoms. They are the bulk material's, and lack a thin layer's confinement, though a monolayer's are those of the lone sheet. A crystal's have r²SCAN's shift from spin–orbit coupling, which nothing else has, and a glass's lie in the tails of its bands. Against 10 measured activation energies of H₂'s reaction with dangling bonds and of the H's loss, with zero-point terms, HSE06 was 0.35 eV off on average (16% of their size). That missed our marks, but beat predicting no change between like cases. The others' mean misses were: HISS 0.36 eV (17%), r²SCAN 0.39 eV (18%). At the Si and Ge of a channel, its barriers counted from H₂ in the gas were on average 0.33 eV too low (21%), and its energies to free an H atom 0.48 eV too high (18%). Some of the measured barriers count from H₂ dissolved in the oxide, which could move that first error by 0.1 eV (6%) either way. Those are all in Si, SiGe, SiC or SiO₂, and no other material's, passivant's or step's energy was checked. r²SCAN's anharmonic X–H stretches were on average 2.6% from 12 measured ones, some of them on free surfaces. That failed our check, as it did no better between like cases than predicting no change. Against 10 measured levels of dangling bonds at Si and SiC under SiO₂, HSE06 was 0.58 eV off on average (28% of the gap). That failed our check, as it did no better between like cases than predicting no change. On Si its +1/0 levels were on average 0.31 eV too low (28%), and its 0/−1 levels 0.13 eV too high (12%). On SiC those of a C adatom over a second-layer C, which may not be the measured centre, were 2.01 eV too high (62%). On the hollow site, which was tried afterwards, its +1/0 level was 0.43 eV too low (13%), and its 0/−1 level 0.92 eV too high (28%). Against 46 measured levels of main-group defects in bulk crystals, placed in the middle of such stacks' channels, HSE06 gave a value for 43, and was 0.13 eV off on average (7% of the gap). That missed our marks, but beat predicting no change between like cases. Against 24 measured levels of transition metals placed likewise, HSE06 was 0.18 eV off on average (13% of the gap). That passed our check. Against 9 measured levels in insulators, which are less surely assigned, HSE06 gave a value for 7, and was 0.54 eV off on average (8% of the insulator's calculated gap), mostly too low. That missed our marks, but beat predicting no change between like cases. Against 36 measured valence offsets at insulators, HSE06 was 0.73 eV off on average (36% of their size), mostly too low. That missed our marks, but beat predicting no change between like cases. HSE06's isotropic hyperfine couplings were a median of 22% from 9 measured ones. That missed our marks, but beat predicting no change between like cases. For SiO₂ on the polar faces of GaN, the HSE06 barrier for holes from GaN into amorphous SiO₂, at its (0001) face, is 1.16 eV (53%) under the median of 4 laboratories' measurements, which span 1.4 eV. For SiO₂ on the polar faces of GaN, the HSE06 barrier for holes from GaN into amorphous SiO₂, at its (000-1) face, is 1.60 eV (60%) under the median of 2 laboratories' measurements, which span 1.1 eV. For SiO₂ on the polar faces of GaN, the HSE06 barrier for electrons from GaN into amorphous SiO₂, at its (0001) face, is 0.31 eV (11%) over one laboratory's measurement. For SiO₂ on the polar faces of GaN, the HSE06 barrier for electrons from GaN into amorphous SiO₂, at its (000-1) face, is 1.10 eV (52%) over one laboratory's measurement."], "members": [{"member": "a dangling bond on Ga, backed by three N, at H155, 0.7 Å into the GaN from interface 1, the Ga face, (0001), of GaN under SiO₂", "HSE06": 1.86, "HISS": 2.35, "TASK": 1.4, "r²SCAN": 1.29}, {"member": "a dangling bond on Ga, backed by three N, at H156, 0.6 Å into the GaN from interface 1, the Ga face, (0001), of GaN under SiO₂", "HSE06": 1.75, "HISS": 2.23, "TASK": 1.26, "r²SCAN": 1.17}], "agreement": {"margin": 0.05, "HISS against HSE06": {"on_each_member's_sign": {"agree": 2, "disagree": 0}, "on_each_pair's_order": {"agree": 1, "disagree": 0}, "mean_difference": 0.485, "mean_absolute_difference_as_percent_of_the_mean_size": 26.9, "mean_absolute_difference_in_changes_between_members_as_percent_of_their_mean_size": 9.1}, "TASK against HSE06": {"on_each_member's_sign": {"agree": 2, "disagree": 0}, "on_each_pair's_order": {"agree": 1, "disagree": 0}, "mean_difference": -0.475, "mean_absolute_difference_as_percent_of_the_mean_size": 26.3, "mean_absolute_difference_in_changes_between_members_as_percent_of_their_mean_size": 27.3}, "r²SCAN against HSE06": {"on_each_member's_sign": {"agree": 2, "disagree": 0}, "on_each_pair's_order": {"agree": 1, "disagree": 0}, "mean_difference": -0.575, "mean_absolute_difference_as_percent_of_the_mean_size": 31.9, "mean_absolute_difference_in_changes_between_members_as_percent_of_their_mean_size": 9.1}}}]}